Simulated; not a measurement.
{"step": "Ru(CH3)Cp(CO)* → Ru(CH3)(Cp)* + CO*", "abbreviations": {"Cp": "cyclopentadienyl, C5H5"}, "face": "Ru(0001)", "about": "Part of a network of reactions for the thermal atomic layer deposition of Ru on itself. The slab was cut from the crystal at rev-vdW-DF2's lattice (a = 2.711, c = 4.276 Å), and is 6.4 Å thick, with its lowest 50% of atoms held. In rev-vdW-DF2's tests of this slab with Cl, CO and an adatom, a finer k-mesh than the energies' moved an energy of adsorption by up to 0.01 eV (0.5%), a wider cell (where the site was the same) by 0.01 eV (0.6%), and more held layers by 0.07 eV (3.3%), where the percentages are of those energies' mean size.", "method": "Plane-wave PAW DFT in our DFT code. rev-vdW-DF2 made the structures and vibrations, from starts that learned potentials proposed, and r²SCAN+rVV10, optB88-vdW and RPBE are single points on those structures. optB88-vdW is close kin to rev-vdW-DF2, so their agreement shows little, and RPBE has no dispersion, so it binds large fragments too weakly. A star marks what is adsorbed. Each fragment is alone in its cell on a clean face, where a film that grows is crowded and rough. Energies are electronic, with no zero-point energy unless they say so. The slab is Ru64, with its lowest 32 atoms held, in a cell of 1.02 nm² by 25 Å, with a dipole correction. Its k-mesh is 2×2 shifted for structures and 3×3 shifted for energies, which are extrapolated from a Gaussian smearing of 0.2 eV. Each energy had a search for lower electronic states. rev-vdW-DF2's also tested for a magnet, and the other methods have spin only where it found one. Wavenumbers are with the slab held still, so by the reduced mass the stretch of a bond to one of its atoms is too low, by up to about half where that atom is much the lighter. Reactants and products are each at their lowest found, and apart, from runs that aren't among those timed here. Atoms count as bonded within 1.22 times the sum of their covalent radii plus 0.1 Å, and hollows of different stacking aren't told apart.", "search": "The learned potential PET-MAD began 18 scans and 40 guesses with the bonds half made, and refined the lowest, which it also tried at 24 other places. Another learned potential climbed from 32 copies of the lowest tops. DFT tried 3 of the lowest paths, and a lower one may exist. Moves between sites and conformers are taken to be faster than the step. One calculator jumped between all these structures, which is the likely cause of any warning on its trajectory's energy.", "known_errors": ["Against 15 barriers of small molecules on Ru, Rh, Ir and NiAl, derived from measurements (three are those of functionals that match molecular beams, one of them RPBE), the mean absolute error was 0.41 eV (46% of the mean size) in rev-vdW-DF2, 0.50 (55%) in r²SCAN+rVV10, 0.35 (39%) in optB88-vdW and 0.16 (18%) in RPBE. On average rev-vdW-DF2 put the 7 from the gas 0.56 eV (77%) too low, the 5 splittings on the surface 0.29 eV (31%) too low and the 3 recombinations 0.28 eV (22%) too high. In rev-vdW-DF2, 29 differences between them of over 0.2 eV (0.87 on average) were 58% off, and 86% had the right sign. So rev-vdW-DF2 missed our pass mark (0.2 eV and 25%, with differences under 50% off and 85% right in sign). RPBE met it. Trends between faces are barely tested. No measured case had a halogen, a precursor or a large ligand, or was on Mo or a silicide.", "In all 26 whole reactions that were checked against tabulated enthalpies (of metal halides, carbonyls and RuO₄), all four methods put the way from the gaseous precursor to the film too far uphill, by a mean 1.6 to 1.9 eV a molecule (47% to 57% of the mean size). Their spread doesn't show this error, and how it's shared among the steps is unknown.", "A random 162 steps were searched again on PET-MAD alone, about three times as hard and from another seed. In rev-vdW-DF2 its top was over 0.1 eV lower (about 14% of a typical barrier) in 24, and that much higher in 11. Only 10 of the lower ones were converged saddles that lead to the products, and those were at most 0.5 eV lower.", "As a test of the program alone, VASP made r²SCAN+rVV10 single points on the same structures for 1099 steps of smaller fragments without spin. Its barriers differed from our DFT code's by a mean 0.004 eV (0.6% of their mean size), and by at most 0.03."], "outcome": "The top is a saddle that was converged on DFT's forces, with a negative curvature along its mode. DFT relaxations from its two sides gave the structures before and after it. Those could stop at 0.05 eV/Å, so either may be a shelf and no true minimum.", "top_above_the_reactants_eV": {"rev-vdW-DF2": 0.21, "r²SCAN+rVV10": 0.24, "optB88-vdW": 0.14, "RPBE": 0.03, "range": "0.21 eV, 135% of their mean size (0.10 eV without RPBE)"}, "reaction_energy_eV": {"r²SCAN+rVV10": -0.34, "optB88-vdW": -0.34, "RPBE": -0.22, "signs": "agree"}, "rates": {"about": "By transition-state theory, at kT/h over the highest in free energy of the top and the two sides, with no tunnelling, diffusion or count of equivalent paths. Where two fragments meet, a constant is per site, and is to be multiplied by both coverages. The adsorbate's atoms vibrate harmonically on a rigid slab, with imaginary modes and those under 50 cm⁻¹ raised to that, which understates the entropy of what is loosely bound.", "°C": [200, 300, 400], "forward": {"rev-vdW-DF2_zero_point_change_to_the_top_eV": -0.02, "rev-vdW-DF2_prefactor_over_the_top_at_300_°C_per_s": "1.7e+13", "log10_rate_constant_per_s": {"rev-vdW-DF2": [11.1, 11.5, 11.8], "r²SCAN+rVV10": [10.8, 11.3, 11.6], "optB88-vdW": [11.9, 12.2, 12.4], "RPBE": [13.0, 13.1, 13.1], "range": [2.2, 1.8, 1.5], "range_without_RPBE": [1.1, 0.9, 0.8]}}, "backward": {"rev-vdW-DF2_zero_point_change_to_the_top_eV": 0.07, "rev-vdW-DF2_prefactor_over_the_top_at_300_°C_per_s": "1.0e+12", "log10_rate_constant_per_s": {"rev-vdW-DF2": [5.3, 6.4, 7.2], "r²SCAN+rVV10": [5.0, 6.2, 7.0], "optB88-vdW": [6.2, 7.2, 7.8], "RPBE": [8.6, 9.1, 9.5], "range": [3.6, 2.9, 2.5], "range_without_RPBE": [1.2, 1.0, 0.8]}}}, "in_rev-vdW-DF2": {"apart": {"Ru(CH3)Cp(CO)*": "Ru to 3 Ru; C to 1 Ru; H to 1 Ru; C to 2 Ru; O to 1 Ru", "Ru(CH3)(Cp)*": "Ru to 4 Ru; C to 1 Ru (×5)", "CO*": "C to 1 Ru"}, "along_the_path": {"before": {"eV_against_the_top_on_the_structures_mesh": -0.15, "parting_Ru1–C16_Å": 2.05, "bonded": "Ru to 3 Ru; C to 1 Ru (×2); H to 1 Ru"}, "top": {"eV_against_the_top_on_the_structures_mesh": 0.0, "parting_Ru1–C16_Å": 2.64, "bonded": "Ru to 3 Ru; C to 1 Ru (×2); H to 1 Ru"}, "after": {"eV_against_the_top_on_the_structures_mesh": -0.02, "parting_Ru1–C16_Å": 3.04, "bonded": "Ru to 4 Ru; C to 1 Ru (×2); H to 1 Ru"}}, "at_the_top": {"bonds_to_the_slab_Å": {"Ru1–Ru(s)": [2.51, 2.65, 2.92], "C2–Ru(s)": [2.29], "H3–Ru(s)": [1.86], "C16–Ru(s)": [1.88]}, "own_bonds_Å": {"Ru1–C2": 2.11, "C2–H3": 1.22, "Ru1–C6": 2.24, "Ru1–C8": 2.29, "C6–C8": 1.43, "Ru1–C10": 2.24, "C8–C10": 1.43, "Ru1–C12": 2.2, "C10–C12": 1.43, "Ru1–C14": 2.21, "C6–C14": 1.44, "C12–C14": 1.43, "C16–O17": 1.17}, "bader_charge_e": -0.24, "bader_charges_e": {"Ru1": 0.5, "C2": -0.32, "C6": -0.09, "C8": -0.09, "C10": -0.09, "C12": -0.09, "C14": -0.09, "C16": 0.78, "O17": -1.14}, "work_function_eV": {"clean": 5.3, "with_it": 4.35}, "d_band_centre_of_the_bonded_atoms_when_clean_eV": -1.46, "largest_move_of_a_slab_atom_Å": 0.22, "wavenumbers_cm-1": "63i 43 47 62 64 115 123 150 166 213 311 329 331 335 361 425 449 476 560 564 710 783 795 803 805 810 835 890 896 985 991 1036 1041 1102 1133 1238 1308 1338 1343 1396 1403 1406 1723 1848 2933 3003 3106 3127 3141 3147 3157", "structure_Å": "Ru1 0.00 0.00 2.20; C2 2.10 -0.10 2.36; H3 2.89 -0.44 1.49; H4 2.54 0.85 2.70; H5 2.37 -0.92 3.05; C6 -1.40 0.80 3.75; H7 -1.76 1.83 3.74; C8 -2.06 -0.31 3.15; H9 -3.02 -0.29 2.64; C10 -1.24 -1.47 3.35; H11 -1.46 -2.48 3.00; C12 -0.10 -1.07 4.12; H13 0.69 -1.74 4.45; C14 -0.20 0.33 4.38; H15 0.51 0.95 4.92; C16 0.45 2.60 2.03; O17 0.61 3.11 3.08; Ru(s) -1.11 -0.27 -0.03; Ru(s) 1.64 -0.27 0.13; Ru(s) 0.29 2.12 0.22"}}, "doubts": ["Some of these results are doubtful; see the notes after them."], "notes_on_the_results": {"doubts": ["Ru(CH3)(Cp)* has a ring that lies on the slab, and holds its Ru by only one carbon, so it's well on the way to splitting."]}, "run_times": ["a search for a fragment's poses with the learned potential PET-MAD (81 atoms): 737 s on 16 vCPUs (AMD EPYC).", "a search for a step's saddles with the learned potential PET-MAD (81 atoms): 1,244 s on 16 vCPUs (Intel Xeon).", "rev-vdW-DF2 search for a saddle and its ends in our DFT code, with the learned potential PET-MAD choosing the steps, 2 runs (81 atoms): 443 to 450 s each on 16 vCPUs (AMD EPYC, Intel Xeon).", "rev-vdW-DF2 relaxation of a slab in our DFT code (64 atoms): 29 s on 16 vCPUs (AMD EPYC).", "rev-vdW-DF2 single point on a slab in our DFT code, with a search for lower electronic states, 3 runs (64 to 81 atoms): 18 to 319 s each on 16 vCPUs (AMD EPYC).", "r²SCAN+rVV10 single point on a slab in our DFT code, with a search for lower electronic states, 2 runs (64 to 81 atoms): 115 to 387 s each on 16 vCPUs (AMD EPYC, Intel Xeon).", "optB88-vdW single point on a slab in our DFT code, with a search for lower electronic states, 2 runs (64 to 81 atoms): 35 to 82 s each on 16 vCPUs (AMD EPYC, Intel Xeon).", "RPBE single point on a slab in our DFT code, with a search for lower electronic states, 2 runs (64 to 81 atoms): 31 to 76 s each on 16 vCPUs (AMD EPYC).", "searches for saddles and their ends with a learned potential, and not DFT (81 atoms): 32 s on one shared H100.", "rev-vdW-DF2 force constants of an adsorbate by finite differences in our DFT code, 3 runs (81 atoms): 612 to 778 s each on 16 vCPUs (AMD EPYC, Intel Xeon)."]}